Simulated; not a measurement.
{"film": "amorphous TiSi₂O₆", "guest": "Rb", "charge": "+1", "method": "Plane-wave PAW DFT in our DFT code, at Γ, in fixed periodic cells with one added atom of the guest. Many starts were proposed by a learned potential, and r²SCAN found every structure here, with a cutoff of 330 eV, coarse grids and a held total spin. Energies are single points at those structures, with a free spin and the program's search for lower electronic states, in r²SCAN, r²SCAN+rVV10 and PBEsol at 570 eV, and in HSE06 and DD-PBE0 at 510 eV. (The cutoffs are smooth, and the program's warnings quote their upper ends, 10% higher.) Another method may prefer another site, spin or path than r²SCAN's. DD-PBE0 is PBE0 with 1/ε∞ of exact exchange, here 0.37. A full shell with a wide gap was tested for a magnetic state only in r²SCAN. There is no spin–orbit coupling, and no thermal or zero-point term. A cell's highest filled and lowest empty Kohn–Sham levels are given where they lie at the guest, shifted for its images, which can put them outside the gap.", "cells": "The film is modelled by 5 periodic cells, with no surface, which were chosen from 8 for a low energy and a wide gap. They were quenched from the melt, with springs to keep hot anions from pairing: 3 by the learned potential NEP89, under 1 GPa, at a median of about 10 K/ps and 2 by the learned potential PET-MAD-S 1.6 at a median of about 300 K/ps. The learned potential PET-MAD-S 1.6 then annealed each briefly and kept whichever of 210 or more local disturbances lowered it, and r²SCAN+rVV10 relaxed it to zero stress. This record uses 2 of them.", "check_against_measurements": "This film and charge haven't been checked. In the method's main check, which it missed, singly charged ions' barriers in SiO₂ and As₂Se₃ were about a quarter too low. Six looser comparisons were from 56% too low to 31% too high, and four disputed or doubtful measurements were missed by factors of 2 to 9.", "known_errors": "Cells' barriers scatter by a median 21% of their mean. A missed chain leaves a barrier too high, and a missed site too low. Searched twice as hard from another seed, 11 barriers under 2.8 eV moved by a mean of 7% (37% at worst). Higher ones are usually too high: 11 moved by a mean of 12% (39% at worst), mostly downwards. The RPA, at r²SCAN's structures, differed from 113 full shells' barriers by a mean of 4%, and VASP's r²SCAN from 14 barriers by 1%. In cells four times as large, 9 barriers at charge +1 moved by a mean of 1.4%, and 3 other saddles weren't found again. Real films have rarer and deeper traps, and other defects, than a few small cells do.", "film_alone": {"atoms_in_a_cell": {"O": 72, "Si": 24, "Ti": 12}, "density_g_per_cm3": 2.47, "r²SCAN_permittivity_at_Γ_as_a_median_of_three_cells": {"static": 5.7, "optical": 2.7}, "gap_at_Γ_eV": {"r²SCAN": 3.78, "r²SCAN+rVV10": 3.78, "PBEsol": 3.38, "HSE06": 5.08, "DD-PBE0": 7.1}}, "definitions": "A cell's barrier is the highest top on the lowest chain of hops found that takes the guest from its lowest site to a site at least 10 Å away, and counts from the lowest site. The search, in r²SCAN, pulled the guest from the low sites in many directions, ran elastic bands between some of them, converged the saddles that mattered, and relaxed to both sides of each. The other methods were run only at the first site and r²SCAN's one or two highest tops, so they can miss their own highest. It's that atom's own barrier, with no field and no other defect. The charge is the whole cell's, and the barrier has no correction for its images. The film's strain energy is that of its atoms as they stand, with the guest taken away, over the untouched film. Its lasting change compares the last site with the first, each emptied and relaxed. Two of the film's atoms count as bonded up to 0.33 Å over their covalent radii's sum, unless both are Si, Ge, B or P and they share two or more N, O or C neighbours. A bond is listed as broken or made only if their distance also changes by over 0.5 Å, and a metal's contacts with metals, Si or Ge aren't listed.", "this_charge's_mean_energy_over_the_stablest_at_mid-gap_eV": {"r²SCAN": 0.0, "HSE06": 0.0}, "mean_barrier_eV": {"r²SCAN": 1.91, "r²SCAN+rVV10": 1.87, "PBEsol": 1.68, "HSE06": 2.0, "DD-PBE0": 1.99}, "methods_spread_percent_of_r²SCAN's": 17, "methods_agree_on_the_cells'_order": true, "rates": {"about": "log₁₀ of the rate a second of such a move, from each method's mean barrier, with an assumed prefactor of 10¹³ a second, no field, and the film and the charge unchanged. An error of 0.2 eV is 1.5 powers of ten at 400 °C.", "100 °C": {"r²SCAN": -12.8, "r²SCAN+rVV10": -12.3, "PBEsol": -9.7, "HSE06": -14.0, "DD-PBE0": -13.9, "r²SCAN's_slowest_and_fastest_cells": [-17.0, -8.6]}, "400 °C": {"r²SCAN": -1.3, "r²SCAN+rVV10": -1.0, "PBEsol": 0.4, "HSE06": -2.0, "DD-PBE0": -1.9, "r²SCAN's_slowest_and_fastest_cells": [-3.6, 1.0]}}, "by_cell": {"cell 1": {"search": "123 pulls and 6 bands met 25 sites and 13 converged saddles, in 4,484 force calls, of which the last 3,675 gained little or nothing.", "barrier_eV": {"r²SCAN": 2.22, "r²SCAN+rVV10": 2.19, "PBEsol": 1.96, "HSE06": 2.3, "DD-PBE0": 2.3}, "r²SCAN": {"lowest_site": {"film's_bonds_changed": {"made": {"Ti–O": 1}}, "neighbours_Å": "O 2.95, O 3.10, O 3.10, O 3.12, O 3.17, O 3.18, O 3.19, O 3.30, O 3.43", "guest's_Bader_charge_e": 0.91, "cell's_moment_μB": 0, "film's_strain_energy_eV": 0.21, "atoms_within_3.6_Å_of_the_guest_xyz": "O -2.12 1.82 0.93; O 1.90 -2.31 0.82; O -0.85 0.67 2.91; O 2.50 0.03 1.87; O -1.49 -2.78 0.31; O -0.44 -1.87 2.53; O -1.84 -0.17 -2.60; O 0.62 -2.94 -1.36; O 2.10 2.48 1.12; O 0.41 1.67 -3.03; O 2.65 1.35 -1.84; O 0.96 3.25 -1.09"}, "highest_top": {"distance_from_the_lowest_site_Å": 6.8, "film's_bonds_changed_since_then": "none", "neighbours_Å": "O 2.59, O 2.60, O 2.69, O 2.73, O 2.75, O 2.89, O 2.94, O 3.01", "guest's_Bader_charge_e": 0.86, "cell's_moment_μB": 0, "film's_strain_energy_eV": 0.88, "atoms_within_3.6_Å_of_the_guest_xyz": "O -1.73 1.89 -0.33; O 1.61 -2.01 0.35; O -0.69 -2.23 -1.34; O 2.71 0.29 0.19; O 0.52 2.53 0.94; O -2.69 -0.49 -0.95; O 1.80 0.24 2.30; Si -2.37 0.99 -1.52; O -1.21 0.77 -2.65; Si 2.48 -1.08 1.42; Si -2.29 -2.08 -0.94; Si -0.89 3.12 0.35; Ti 2.18 1.98 1.49; Ti 0.72 -3.23 -0.67; O -2.40 -2.61 0.59"}, "hops": [{"top_eV": 1.82, "neighbours_at_the_top_Å": "O 2.48, O 2.57, O 2.63, O 2.70, O 2.83, O 2.89, O 3.27", "next_site_eV": 0.81, "neighbours_there_Å": "O 2.69, O 2.69, O 2.79, O 2.84, O 2.87, O 2.88, O 2.93, O 3.00", "guest_moves_Å": 5.2, "film's_largest_move_Å": 0.5, "lesser_sites_passed": 1}, {"top_eV": 2.22, "neighbours_at_the_top_Å": "O 2.59, O 2.60, O 2.69, O 2.73, O 2.75, O 2.89, O 2.94, O 3.01", "next_site_eV": 0.11, "neighbours_there_Å": "O 2.87, O 2.91, O 2.97, O 3.04, O 3.04, O 3.29, O 3.38, O 3.38", "guest_moves_Å": 6.3, "film's_largest_move_Å": 0.5}], "film's_bonds_changed_at_the_end": "none", "lasting_change_in_the_film_eV": 0.0}}, "cell 2": {"search": "180 pulls and 5 bands met 15 sites and 11 converged saddles, in 4,865 force calls, of which the last 3,628 gained little or nothing.", "barrier_eV": {"r²SCAN": 1.6, "r²SCAN+rVV10": 1.56, "PBEsol": 1.4, "HSE06": 1.7, "DD-PBE0": 1.68}, "r²SCAN": {"lowest_site": {"film's_bonds_changed": "none", "neighbours_Å": "O 3.00, O 3.01, O 3.07, O 3.22, O 3.27, O 3.44", "guest's_Bader_charge_e": 0.93, "cell's_moment_μB": 0, "film's_strain_energy_eV": 0.24, "atoms_within_3.6_Å_of_the_guest_xyz": "O -0.62 -0.83 2.81; O 0.97 2.85 -0.02; O 3.05 0.15 -0.31; O 0.09 -0.75 -3.13; O 0.81 1.45 2.81; O -0.03 -3.19 1.28; O -1.42 1.46 -2.86"}, "highest_top": {"distance_from_the_lowest_site_Å": 4.1, "film's_bonds_changed_since_then": {"made": {"Ti–O": 1}}, "neighbours_Å": "O 2.47, O 2.63, O 2.85, O 2.88, O 3.32", "guest's_Bader_charge_e": 0.9, "cell's_moment_μB": 0, "film's_strain_energy_eV": 1.03, "atoms_within_3.6_Å_of_the_guest_xyz": "O -1.65 -0.61 1.73; O 1.91 1.69 -0.64; O -0.42 -2.03 -1.96; O 1.36 -0.26 -2.52; Si 2.51 0.55 -1.69; O -2.61 -1.96 -0.58; O -0.45 1.46 3.03; O 3.23 -0.65 -0.88; Si -2.05 -1.91 -2.07; Si 0.59 -1.55 -3.14; Ti -3.11 -1.42 1.08"}, "hops": [{"top_eV": 1.6, "neighbours_at_the_top_Å": "O 2.47, O 2.63, O 2.85, O 2.88, O 3.32", "next_site_eV": 0.33, "neighbours_there_Å": "O 2.83, O 2.89, O 2.98, O 3.02, O 3.04, O 3.08, O 3.17, O 3.22, O 3.27", "guest_moves_Å": 5.8, "film's_largest_move_Å": 0.6, "lesser_sites_passed": 1}, {"top_eV": 0.96, "top_is": "the highest point of a pull or a band, as no saddle converged", "neighbours_at_the_top_Å": "O 2.56, O 2.69, O 2.93, O 3.05, O 3.13", "next_site_eV": 0.18, "neighbours_there_Å": "O 2.84, O 2.90, O 2.95, O 3.02, O 3.16", "guest_moves_Å": 5.0, "film's_largest_move_Å": 0.2}], "film's_bonds_changed_at_the_end": {"made": {"Ti–O": 1}}, "lasting_change_in_the_film_eV": 0.0}}}, "run_times": ["further relaxations at one charge, in r²SCAN at the searches' cutoff, in our DFT code, 2 runs (109 atoms): 48 to 51 s each on one H100.", "a stretch of the search for hops, in r²SCAN at the searches' cutoff, in our DFT code, 2 runs (109 atoms): 510 to 618 s each on one H100.", "single points in r²SCAN, with the search for lower states, in our DFT code, 5 runs (108 to 109 atoms): 147 to 395 s each on 8 vCPUs (AMD EPYC 9755).", "single points in r²SCAN, then r²SCAN+rVV10, then PBEsol, with the search for lower states, in our DFT code, 4 runs (109 atoms): 140 to 201 s each on 8 vCPUs (AMD EPYC 9755).", "single points in HSE06, then DD-PBE0, with the search for lower states, in our DFT code, 4 runs (109 atoms): 16 to 25 s each on one H100.", "relaxations of the film with the guest taken out, in r²SCAN at the searches' cutoff, in our DFT code, 2 runs (108 atoms): 202 to 316 s each on 4 vCPUs (AMD EPYC 9755)."]}